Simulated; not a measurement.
{"guest": "N", "face": "Ir(111)", "about": "N on the face and between the atoms under it. That bears on whether it gathers at the face of a growing film of Ir, or is buried in it. The face was cut from the crystal with a = 3.86 Å.", "coverage": "3 N atoms in the cell, or 5.2 on each nm². One goes under the face while the others stay on their sites.", "method": "Plane-wave PAW DFT in VASP 6.6.1, with its usual datasets at 450 eV. rev-vdW-DF2 made the structures, from the proposals of the learned potential PET-MAD. RPBE, BEEF-vdW and r²SCAN+rVV10 are single points on those, with all lengths scaled to each one's own lattice. The face is an ideal one, in a small cell with no other defect, and energies are electronic unless they say otherwise. The slab is Ir54, 11.1 Å thick with its lowest 18 atoms held, in a cell of 0.58 nm² by 24.6 Å. Its k-mesh is 3×3 for structures and 4×4 shifted for energies, which are extrapolated from a Gaussian smearing of 0.2 eV, and have a dipole correction. The slab's runs have no spin, and each state was tested for a magnet from one start in rev-vdW-DF2. Against rev-vdW-DF2's, lengths are +0.7% in RPBE, +0.6% in BEEF-vdW, -0.4% in r²SCAN+rVV10. A depth is measured from the surface that a ball of radius 4 Å traces as it rolls over the film's nuclei. An atom is on the face where that is negative, shallow down to 2.15 Å, and deep from there to 4.3 Å.", "search": "PET-MAD relaxed 64 layers on the lone atom's sites, and DFT 1 of them. The layer is the lowest whose atoms all stay apart and on the face. The atom that goes under is PET-MAD's most weakly bound, among those whose removal moves no other by over 0.9 Å, if there are any. PET-MAD relaxed 215 starts of that atom, on the face and under it, and found 39 minima that leave the other atoms on their sites. DFT relaxed the lowest few of each zone. A zone's state is the lowest that ended there. Any structure in which whole planes of the film had slid was set aside, even if lower, since these values are for the unfaulted film. PET-MAD then tried 96 bands between near minima, and 48 pushes of the atom. A top is the highest saddle that DFT converged on the lowest route that was found between two states, and was followed down on both sides. A route may begin at any site on the face whose depth is less than −0.8 Å, since moves along the face are taken to be easier. A lower state or route may exist, and a hop this near the face needn't have the bulk's barrier.", "known_errors": ["Our check against measurements, mostly quoted ones, had only lone atoms in pure metals, with no halogen and only two on a lattice site. It added the interstitials' zero-point energies. For the deepest H's energy against the enthalpy of solution in the bulk, in 14 cases (H), rev-vdW-DF2 was off by a mean 0.11 eV (24% of their mean size), and by 21% in the changes between them, which met our mark. The first figure is 42% in RPBE, 52% in BEEF-vdW and 23% in r²SCAN+rVV10. For the face's state against the deepest, beside the enthalpy of segregation, in 15 cases (C, S, Si and H), rev-vdW-DF2 was off by a mean 0.29 eV (23% of their mean size), and by 56% in the changes between them, which missed our mark. The first figure is 25% in RPBE, 25% in BEEF-vdW and 30% in r²SCAN+rVV10. Those on a lattice site were off by 0.70 eV (50%) and 0.75 eV (79%), against measurements that we had marked beforehand as weak.", "For the barriers against measured ones, most of which are of diffusion in the bulk and were set beside the inner hop's, in 15 cases (C, H, N and O), rev-vdW-DF2 was off by a mean 0.24 eV (18% of their mean size), and by 34% in the changes between them, which missed our mark. The first figure is 17% in RPBE, 19% in BEEF-vdW and 19% in r²SCAN+rVV10.", "In random samples, the differences between a case's states and tops moved by a mean 0.01 eV (1% of their mean size) and at most 0.10 eV, in 174 cases, with two more k-points each way in rev-vdW-DF2. Lone atoms' formation energies then moved by a mean 0.01 eV (1% of their mean size) and at most 0.14 eV, in 171 cases. The Bader charges' grid wasn't tested.", "Our DFT code, a second code with its own datasets, differed on the energies between states and tops by a mean 0.02 eV (1% of their mean size) and at most 0.14 eV, in 122 cases, and in r²SCAN+rVV10 by a mean 0.02 eV (1% of their mean size) and at most 0.15 eV, in 122 cases. It didn't repeat the formation energies.", "On lattice sites, a larger slab moved those differences in rev-vdW-DF2 by a mean 0.11 eV (13% of their mean size) and at most 0.53 eV, in 18 cases, and the formation energies by a mean 0.09 eV (5% of their mean size) and at most 0.59 eV, in 20 cases.", "Between the atoms, a larger slab moved those differences in rev-vdW-DF2 by a mean 0.08 eV (4% of their mean size) and at most 0.37 eV, in 9 cases, and the formation energies by a mean 0.05 eV (4% of their mean size) and at most 0.20 eV, in 9 cases.", "With three times the starts, on the same potential, 1 of 119 states and 1 of 15 tops were new or over 0.05 eV lower."], "states": {"on the face": {"mean_formation_energy_eV": {"from": "NH3 less 3/2 H2, in the gas", "rev-vdW-DF2": 0.73, "RPBE": 1.08, "BEEF-vdW": 0.89, "r²SCAN+rVV10": 0.87, "range": "0.35 eV, 39% of their mean size", "signs": "agree"}, "in_rev-vdW-DF2": {"depth_Å": -1.48, "height_over_the_clean_face's_outermost_atoms_Å": 1.21, "nearest_neighbours_Å": {"Ir": [1.97, 1.97, 1.97]}, "nearest_other_guest_Å": 4.73, "bader_charge_e": -0.65, "largest_move_of_a_film_atom_Å": 0.08, "strain_energy_of_the_film_without_its_guests_on_the_structures_mesh_eV": 0.32, "wavenumbers_cm-1": "455 457 568", "it_and_its_neighbours_Å": "N 0.00 0.00 1.21; Ir 0.00 1.60 0.06; Ir -1.38 -0.80 0.06; Ir 1.38 -0.80 0.06; N 0.00 -4.73 1.21; N 4.10 -2.36 1.21"}}, "shallow": {"energy_over_that_on_the_face_eV": {"rev-vdW-DF2": 1.83, "RPBE": 1.85, "BEEF-vdW": 1.78, "r²SCAN+rVV10": 1.83, "range": "0.07 eV, 4% of their mean size", "signs": "agree"}, "in_rev-vdW-DF2": {"depth_Å": 0.41, "height_over_the_clean_face's_outermost_atoms_Å": -0.44, "nearest_neighbours_Å": {"Ir": [1.92, 1.92, 1.93, 1.93]}, "nearest_other_guest_Å": 3.43, "bader_charge_e": -0.81, "largest_move_of_a_film_atom_Å": 0.42, "strain_energy_of_the_film_without_its_guests_on_the_structures_mesh_eV": 2.26, "wavenumbers_cm-1": "659 672 744", "it_and_its_neighbours_Å": "N 0.00 0.00 -0.44; Ir 1.49 -0.87 0.39; Ir 0.03 1.77 0.30; Ir -1.50 -0.89 0.38; Ir 0.01 0.00 -2.37; N 1.39 -2.59 1.36; N -2.92 0.08 1.38"}}, "deep": {"energy_over_that_on_the_face_eV": {"rev-vdW-DF2": 2.69, "RPBE": 2.73, "BEEF-vdW": 2.68, "r²SCAN+rVV10": 2.77, "range": "0.09 eV, 3% of their mean size", "signs": "agree"}, "in_rev-vdW-DF2": {"depth_Å": 3.56, "height_over_the_clean_face's_outermost_atoms_Å": -3.63, "nearest_neighbours_Å": {"Ir": [1.91, 1.92, 1.92, 1.92]}, "nearest_other_guest_Å": 5.68, "bader_charge_e": -0.81, "largest_move_of_a_film_atom_Å": 0.46, "strain_energy_of_the_film_without_its_guests_on_the_structures_mesh_eV": 2.15, "wavenumbers_cm-1": "682 689 760", "it_and_its_neighbours_Å": "N 0.00 0.00 -3.63; Ir 0.02 -0.03 -1.72; Ir -1.51 0.87 -4.43; Ir 1.51 0.87 -4.44; Ir 0.00 -1.74 -4.45; N -1.38 -2.42 1.32; N 2.77 0.03 1.32"}}}, "barriers": {"rates": "By transition-state theory for one atom, at kT/h over the highest in free energy of the top and the two states, with no tunnelling or count of equivalent paths. Only that atom vibrates, harmonically and as in rev-vdW-DF2, with modes under 50 cm⁻¹ raised to that. At a top it has the two modes across its own motion.", "°C": [200, 300, 400], "from the face to the shallow state": {"route": "PET-MAD's route has 1 saddle.", "inward": {"barrier_eV": {"rev-vdW-DF2": 2.37, "RPBE": 2.27, "BEEF-vdW": 2.26, "r²SCAN+rVV10": 2.39, "range": "0.13 eV, 6% of their mean size"}, "rev-vdW-DF2_zero_point_change_to_the_top_eV": 0.01, "rev-vdW-DF2_prefactor_at_300_°C_per_s": "5.6e+12", "log10_rate_constant_per_s": {"rev-vdW-DF2": [-12.6, -8.1, -5.0], "RPBE": [-11.5, -7.3, -4.3], "BEEF-vdW": [-11.4, -7.2, -4.2], "r²SCAN+rVV10": [-12.8, -8.3, -5.2], "range": [1.4, 1.1, 1.0]}}, "outward": {"barrier_eV": {"rev-vdW-DF2": 0.54, "RPBE": 0.43, "BEEF-vdW": 0.48, "r²SCAN+rVV10": 0.57, "range": "0.14 eV, 28% of their mean size"}, "rev-vdW-DF2_zero_point_change_to_the_top_eV": -0.03, "rev-vdW-DF2_prefactor_at_300_°C_per_s": "8.9e+12", "log10_rate_constant_per_s": {"rev-vdW-DF2": [7.4, 8.4, 9.1], "RPBE": [8.7, 9.5, 10.0], "BEEF-vdW": [8.1, 9.0, 9.6], "r²SCAN+rVV10": [7.2, 8.2, 9.0], "range": [1.5, 1.3, 1.0]}}, "top_in_rev-vdW-DF2": {"depth_Å": -0.31, "height_over_the_clean_face's_outermost_atoms_Å": 0.14, "nearest_neighbours_Å": {"Ir": [1.86, 1.87, 1.88]}, "nearest_other_guest_Å": 3.22, "bader_charge_e": -0.83, "largest_move_of_a_film_atom_Å": 0.57, "strain_energy_of_the_film_without_its_guests_on_the_structures_mesh_eV": 2.31, "wavenumbers_cm-1": "778 810", "it_and_its_neighbours_Å": "N 0.00 0.00 0.14; Ir 1.61 -0.89 0.40; Ir 0.04 1.86 -0.04; Ir -1.61 -0.91 0.44; N 1.44 -2.58 1.41; N -2.96 0.17 1.41"}, "minima_on_its_two_sides_in_rev-vdW-DF2": {"outer": {"is": "on the face", "depth_Å": -1.48, "eV_against_the_top_on_the_structures_mesh": -2.16}, "inner": {"is": "shallow", "depth_Å": 0.4, "eV_against_the_top_on_the_structures_mesh": -0.57}}}, "from the shallow state to the deep state": {"route": "PET-MAD's route has 4 saddles, of which DFT tried the highest 3. DFT tried the tops of 3 routes.", "inward": {"barrier_eV": {"rev-vdW-DF2": 2.94, "RPBE": 2.86, "BEEF-vdW": 2.84, "r²SCAN+rVV10": 3.16, "range": "0.32 eV, 11% of their mean size"}, "rev-vdW-DF2_zero_point_change_to_the_top_eV": -0.03, "rev-vdW-DF2_prefactor_at_300_°C_per_s": "8.8e+12", "log10_rate_constant_per_s": {"rev-vdW-DF2": [-18.2, -12.7, -8.8], "RPBE": [-17.2, -11.9, -8.2], "BEEF-vdW": [-17.0, -11.8, -8.1], "r²SCAN+rVV10": [-20.4, -14.6, -10.4], "range": [3.4, 2.8, 2.3]}}, "outward": {"barrier_eV": {"rev-vdW-DF2": 2.07, "RPBE": 1.97, "BEEF-vdW": 1.94, "r²SCAN+rVV10": 2.22, "range": "0.28 eV, 14% of their mean size"}, "rev-vdW-DF2_zero_point_change_to_the_top_eV": -0.03, "rev-vdW-DF2_prefactor_at_300_°C_per_s": "9.1e+12", "log10_rate_constant_per_s": {"rev-vdW-DF2": [-8.9, -5.0, -2.3], "RPBE": [-7.7, -4.1, -1.5], "BEEF-vdW": [-7.4, -3.8, -1.3], "r²SCAN+rVV10": [-10.4, -6.3, -3.4], "range": [3.0, 2.5, 2.1]}}, "top_in_rev-vdW-DF2": {"depth_Å": 1.79, "height_over_the_clean_face's_outermost_atoms_Å": -1.9, "nearest_neighbours_Å": {"Ir": [1.83, 1.84, 1.86]}, "nearest_other_guest_Å": 3.53, "bader_charge_e": -0.77, "largest_move_of_a_film_atom_Å": 0.32, "strain_energy_of_the_film_without_its_guests_on_the_structures_mesh_eV": 2.76, "wavenumbers_cm-1": "781 840", "it_and_its_neighbours_Å": "N 0.00 0.00 -1.90; Ir -1.52 -0.93 -2.35; Ir 0.09 1.82 -2.18; Ir 1.62 -0.90 -1.99; N -1.19 3.89 1.27; N -1.22 -0.83 1.30"}, "minima_on_its_two_sides_in_rev-vdW-DF2": {"outer": {"is": "shallow", "depth_Å": 0.84, "eV_against_the_top_on_the_structures_mesh": -1.7}, "inner": {"is": "deep", "depth_Å": 2.59, "eV_against_the_top_on_the_structures_mesh": -1.9}}}}, "doubts": ["Some of these results are doubtful; see the notes after them."], "notes_on_the_results": {"doubts": ["The state on the face isn't the lowest that was found. A structure with two guests bonded lies 0.39 eV lower, in rev-vdW-DF2 on the structures' mesh, and such structures weren't sought for themselves."]}, "run_times": ["rev-vdW-DF2 single points on a crystal at several volumes in VASP (1 atoms): 359 s on 16 vCPUs (AMD EPYC).", "RPBE single points on a crystal at several volumes in VASP (1 atoms): 35 s on 16 vCPUs (AMD EPYC).", "BEEF-vdW single points on a crystal at several volumes in VASP (1 atoms): 226 s on 16 vCPUs (Intel Xeon).", "r²SCAN+rVV10 single points on a crystal at several volumes in VASP (1 atoms): 80 s on 16 vCPUs (AMD EPYC).", "a search with the learned potential PET-MAD, 9 runs (54 to 57 atoms): 16 to 6,646 s each on 16 vCPUs (AMD EPYC, Intel Xeon).", "rev-vdW-DF2 relaxation of a slab in VASP, with the learned potential PET-MAD choosing the steps, 15 runs (54 to 57 atoms): 675 to 1,773 s each on 16 vCPUs (AMD EPYC, Intel Xeon).", "rev-vdW-DF2 single point on a slab in VASP, with Bader's charges by critic2, 8 runs (54 to 57 atoms): 440 to 772 s each on 16 vCPUs (AMD EPYC, Intel Xeon).", "RPBE, BEEF-vdW and r²SCAN+rVV10 single points on a slab in VASP, 6 runs (54 to 57 atoms): 1,838 to 2,690 s each on 16 vCPUs (AMD EPYC, Intel Xeon).", "rev-vdW-DF2 test for spin in VASP (54 atoms): 1,408 s on 16 vCPUs (AMD EPYC).", "rev-vdW-DF2 test for spin, force constants of a guest, and single point without it in VASP, 5 runs (57 atoms): 2,804 to 3,570 s each on 16 vCPUs (AMD EPYC, Intel Xeon).", "rev-vdW-DF2 search for a saddle in VASP, with the learned potential PET-MAD choosing the steps, 6 runs (57 atoms): 1,722 to 2,605 s each on 16 vCPUs (AMD EPYC, Intel Xeon).", "rev-vdW-DF2 relaxations from a saddle's two sides in VASP, with the learned potential PET-MAD choosing the steps, 2 runs (57 atoms): 3,325 to 3,442 s each on 16 vCPUs (AMD EPYC, Intel Xeon).", "rev-vdW-DF2 band between two minima in VASP, with the learned potential PET-MAD choosing the steps (57 atoms): 8,560 s on 32 vCPUs (AMD EPYC).", "rev-vdW-DF2 relaxation of a molecule, and its single points in four functionals, in VASP, 2 runs (2 to 4 atoms): 132 to 197 s each on 16 vCPUs (AMD EPYC, Intel Xeon)."]}